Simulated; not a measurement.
{"formula": "Y3Al3Sn2", "space_group": "Cmcm", "property": "optical response and colour of a metal", "method": {"name": "r²SCAN", "program": "dft", "known_error": "In our tests on 21 metals, its reflectance near 633 nm missed the measured one by 4 percentage points in the median, but by 19 to 28 in copper, TiN and AuAl₂, and in an earlier test by 38 in VN."}, "notes": ["The spectrum is that of independent particles, without local fields or spin–orbit coupling. The free electrons' damping isn't calculated, but taken as 0.1 eV. The transitions between bands are smeared by 0.1 eV, and their lifetimes, which would smooth peaks and dips, are left out.", "A reflectance is a flat surface's at normal incidence, and the colour is that of its mirror reflection in daylight. They and ε are means over polarisations. The film is free-standing and has that mean ε, and the sunlight is AM1.5G. The sphere is far smaller than the wavelength, and a value for a range is a mean over photon energy. The dip is the lowest clear local minimum from 390 to 750 nm, and its place is only rough.", "The lowest plasmon is taken as the first energy at which ε₁ rises through zero with an ε₂ under 2, or under 5 if that zero is sharp. The strongest peak of energy loss can lie far higher. Over 8 eV ε₁ often grazes zero, so the plasmon can be many eV wide, and another zero could have counted. Its energy hasn't been tested against measurement."], "caution": "The crystal's structure or ground state is in some doubt; see the notes after the results.", "structure": {"cell": {"a": 4.43, "b": 11.195, "c": 15.265}, "sites": [["Y", "4c", 0, 0.1567, 0.25], ["Y", "8f", 0, 0.436, 0.1132], ["Al", "4c", 0, 0.8857, 0.25], ["Al", "8f", 0, 0.106, 0.0386], ["Sn", "8f", 0, 0.2754, 0.6086]], "relaxed_in": "r²SCAN", "starting_structure": "a guess, made by putting other elements into a known structure and scaling its cell"}, "values": {"unscreened_plasma_energy_of_free_electrons_eV": 2.87, "least_unscreened_plasma_energy_over_polarisations_eV": 2.26, "polarisation_of_plasmon_and_onset": "along c", "lowest_plasmon_eV": 13.98, "interband_onset_eV": null, "reflectance_percent": {"450 nm": 51, "550 nm": 50, "633 nm": 52, "650 nm": 52}, "permittivity_at_633_nm": {"ε1": 2.7, "ε2": 20}, "dip_in_reflectance": {"wavelength_nm": 520, "reflectance_percent": 50}, "interband_ε2": {"0.5 eV": 60, "0.75 eV": 49, "1 eV": 32, "1.25 eV": 26, "1.5 eV": 20, "2 eV": 20, "3 eV": 18, "5 eV": 8.6}, "colour_CIELAB": {"L*": 76, "a*": 2, "b*": -1, "C*": 2}, "sunlight_absorbed_by_an_opaque_piece_percent": 44, "daylight_through_a_10_nm_film_percent": 24, "width_of_hyperbolic_range_eV": 0.0, "absorption_of_a_small_sphere_in_water_um2_per_um3": {"400 to 700 nm": 13, "700 to 1350 nm": 5.6}, "mean_interband_ε2_from_800_to_2500_nm": 36}, "ground_state": {"method": "r²SCAN", "program": "dft", "energy_above_hull_meV_per_atom": 104, "magnetic_order": "none"}, "notes_on_the_results": {"notes": ["The free electrons' plasma energy is 2.87 eV (2.3 along a, 2.7 along b and 3.5 along c). The plasmon is given for light polarised along c, where the crystal conducts best. That polarisation's ε₁ first rises through zero at 0.59 eV, but with an ε₂ of 63 that is too damped to count as a plasmon. The lowest zero that is sharp, or has little loss, is the plasmon at 13.98 eV.", "For light polarised along c, the ε₂ of the transitions between bands is already over 1 at 0.3 eV, the lowest energy that is looked at, so no onset is given. A clear window, in which it stays under 1 just above the plasmon, is looked for only where the plasmon lies under 5 eV.", "At 633 nm, depending on the polarisation, it reflects 50% along a, 54% along b and 51% along c, a contrast of 4 points.", "The absorption of a small sphere of it in water has no strong, clear peak between 0.5 and 5 eV, but rises to 62 μm² per μm³ by 5 eV. The sphere's plasmon needs ε₁ near −3.5 and a small ε₂.", "From 0.42 eV to 1.92 eV, ε₁ is negative for one polarisation and positive for another, and that is the widest of several such stretches. But to count as hyperbolic it has to be larger in size than ε₂ in both, and no such range is 0.05 eV wide. Within that stretch it comes nearest at 1.16 eV, where ε is 5.8 + 29i along a, 0.29 + 27i along b and −10 + 29i along c.", "The remaining notes are on the crystal's structure and ground state.", "The crystal's relaxation moved far from the starting structure."]}, "run_times": {"this_property": ["r²SCAN single point with independent-particle optics (16 atoms, 160 k-points, 40-point k-mesh for the optics, 208 bands, k·p interpolation between the k-points): 2.3 min on 4 vCPUs (AMD EPYC)."]}}